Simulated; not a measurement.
{"formula": "Ba4Zr3TiO12", "space_group": "I4mm", "property": "barrier to an ion's migration", "of": {"ion": "O", "charge": -2, "mechanism": "vacancy", "path": "the easiest that leads in all three directions"}, "method": {"name": "r²SCAN in a supercell, on paths from nudged elastic bands in the learned potential PET-MAD", "program": "The DFT code, with UPET 0.3.1 and ASE 3.30 for the paths", "known_error": "For doubly charged ions in crystals without moments we have compared only four barriers with measurements, which plain r²SCAN missed by 0.1 to 0.3 eV, three of them too low."}, "notes": ["The barrier is the least energy, above the lowest form of one isolated vacancy, at which the hops that were found join into one network in three directions. The energy to make the vacancy, its binding to other defects, and zero-point motion are left out.", "The supercell has 80 atoms and repeats every 11.7 Å, with the crystal's lattice held. The vacancy is made by removing O²⁻, against a uniform background charge, so no polaron goes with it.", "The potential's own values and the size corrections come from structures that the learned potential PET-MAD relaxed and DFT didn't. The potential was trained on r²SCAN, and has no notion of charge.", "Each energy has its own size correction, for the strain between the defect and its periodic copies, which the potential finds in a cell of 320 atoms. By a sum over point charges, the charge's interaction with its copies makes the barrier too high by about 0.5 eV divided by the static permittivity, which wasn't calculated.", "An element's sites are numbered in the order in which the structure lists them.", "Fixed settings of the search for hops, unless a run says otherwise: BFGS relaxes the defect's forms to 0.015 eV/Å or for 150 steps, whichever comes first. A band starts with 5 to 9 images between its ends, and has springs of 1 eV/Å² and the improved tangent. FIRE moves it to 0.3 eV/Å or for 25 steps, and then, with its top image climbing and looser limits for the others, to 0.04 eV/Å or for 80 steps. A band that passes a resting place is split there. A top image that hasn't settled is then moved on its own, by BFGS. A hop is given up if its ends relax to other places, if over 0.12 eV/Å is left on its top image, or if an atom jumps over 2.2 Å between images. In a larger cell BFGS relaxes each form and saddle to 0.01 eV/Å or for 110 steps, with a saddle kept from moving along its band. Any band still running 120 minutes into the search is stopped, and so is any relaxation at 180 minutes.", "Fixed settings of DFT's correction of a hop: it takes up to 10 quasi-Newton steps, which start from the potential's force constants and move no atom over 0.2 Å. They end once the next is predicted to change the energy by under 0.02 eV, or 0.06 after the last that is allowed, and that change is added. A saddle whose first forces reach 0.15 eV/Å (rms) is also tested by a step off it, if any step is left.", "The remaining notes are on the crystal's structure and ground state.", "In a wide-gap oxide of Ti, V, Nb, Ta, Mo or W, the gap in r²SCAN is typically 0 to 15% below the measured edge of absorption, by our tests."], "caution": "Some of these results are doubtful; see the notes after them.", "values": {"barrier_in_all_three_directions_eV": 1.33, "hops_calculated_in_DFT": [{"between": "O1 and O5", "length_Å": 2.98, "direction": "along ⟨101⟩", "saddle_above_the_lowest_form_eV": 1.31}, {"between": "O4 and O3", "length_Å": 2.99, "direction": "along ⟨101⟩", "saddle_above_the_lowest_form_eV": 1.31}, {"between": "O2 and O5", "length_Å": 2.99, "direction": "along ⟨101⟩", "saddle_above_the_lowest_form_eV": 1.33}], "energy_above_the_lowest_form_eV": {"O1": 0.0, "O2": 0.0, "O4": 0.01, "O3": 1.06, "O5": 1.09}, "neighbours_of_the_moving_ion": {"at_the_limiting_saddle": "1 Zr at 1.94 Å and 2 Ba at 2.52 Å", "nearest_other_atom_there": "O at 2.82 Å", "nearest_Zr_there_had_they_not_moved": "1.79 Å", "nearest_Zr_when_it_is_on_its_lattice_site": "2 at 2.08 Å"}, "size_correction_in_the_barrier_eV": -0.06, "by_the_learned_potential_alone": {"barrier_in_all_three_directions_eV": 1.44, "energies_along_the_limiting_hop_without_size_correction_eV": [0.0, 0.28, 1.08, 1.5, 1.37, 1.14, 1.04], "limiting_hop_bows_by_Å": 0.2}}, "structure": {"cell": {"a": 8.302, "c": 8.323}, "sites": [["Ba", "8c", 0.2495, 0.2495, 0], ["Zr", "2a", 0, 0, 0.2465], ["Zr", "4b", 0, 0.5, 0.2521], ["Ti", "2a", 0, 0, 0.7446], ["O", "2a", 0, 0, -0.0012], ["O", "2a", 0, 0, 0.5141], ["O", "4b", 0, 0.5, 0.0032], ["O", "8d", 0.2421, 0, 0.7533], ["O", "8d", 0.25, 0, 0.2558]], "relaxed_in": "r²SCAN", "starting_structure": "an ordered model of a disordered alloy, made by putting other elements into a structure from the Materials Project or the Crystallography Open Database and relaxing it with the learned potential PET-OMat"}, "ground_state": {"method": "r²SCAN", "program": "dft", "energy_above_hull_meV_per_atom": 10, "magnetic_order": "none"}, "notes_on_the_results": {"notes": ["As the potential relaxes it, without DFT, the vacancy is lowest at O1. It is 0.01 eV higher at O2, 0.03 eV higher at O4, 1.04 eV higher at O3 and 1.07 eV higher at O5.", "The path also needs 2 other kinds of hop, with lower saddles, which this calculation left to the potential.", "On the potential's vacancy and saddle, r²SCAN found forces of 0.09 eV/Å (rms). Relaxing them in r²SCAN moved atoms by up to 0.11 Å. That took 1 step for the vacancy and 1 step for the saddle.", "The easiest path, which crosses the crystal in the ab plane, takes 1.31 eV, by a calculation that rests partly on structures which only the potential relaxed.", "In the supercell the potential has 1.50 eV for the saddle that limits its own easiest path, and on the same structures, with no atom moved, a second potential, PET-OMat, has 1.31 eV.", "The search follows a limited number of forms and hops, and can miss a lower path. Of 22 candidate hops, 9 were followed to a saddle."]}, "run_times": {"this_property": ["The learned potential PET-MAD, relaxations and nudged elastic bands for a vacancy's hops (79 atoms, at least 9 paths, minima and saddles relaxed again with 319 atoms): 8.8 min on 16 vCPUs (Intel Xeon).", "The learned potential PET-MAD, finite-difference Hessian to precondition DFT's steps, 8 runs (79 atoms): 63 to 77 s each on 4 vCPUs, summing to 9.2 min.", "r²SCAN single point, 16 runs (79 atoms, 1 k-point, charged cell): 22 to 38 s each on 4 vCPUs (AMD EPYC), summing to 7.5 min.", "Together these used 3.4 vCPU-hours."]}}